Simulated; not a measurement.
{"material": "amorphous Ta₀.₈Mg₀.₂O₂.₂ on SiGe₃", "family": "amorphous insulators on silicon, germanium and other cubic channels", "design": {"channel": "SiGe3", "host": "Ta", "guest": "Mg", "share": 0.2, "nitrogen": 0}, "what": "one cell of amorphous Ta₀.₈Mg₀.₂O₂.₂", "formula": "Mg6Ta24O66", "method": "Quenched from the melt with the learned potential PET-MAD, which also gave the vibrations, and relaxed with its cell in r²SCAN (our DFT code). The gap with vibrations is from one snapshot, so its difference from the gap at rest is noisy. A gap is at Γ. It passes over one filled level for every 20 anions, and up to as many empty ones that are spread over fewer than ten atoms. The optical permittivity is from r²SCAN in VASP.", "check_against_measurements": {"summary": "This method failed its check, against internal photoemission from one group on 12 channels and photoemission from seven groups on silicon. Between channels, a change in the insulator's conduction edge over the channel's valence edge was 0.68 eV off (root mean square), where 0.5 was allowed and predicting no change gives 0.70. A change of insulator was 0.69 eV off for electrons, against 0.64, and 0.87 for holes, against 0.92. Without silica, both were about twice as far off as predicting no change. Against internal photoemission, the conduction edges of insulators other than silica lay 0.5 eV too low on silicon, on average, and 0.5 eV too high on germanium. Barriers for holes were 0.7 eV too high on average, and Al₂O₃'s and HfO₂'s on silicon 0.9 to 2.3 eV too high. Nine of the alloy channels weren't compared, SiGe among them. The channel's gap, which the barrier for electrons subtracts, is unchecked, as are the density, the permittivity and the bonds.", "properties": {}}, "caveats": ["By our own rule, a cell is partly crystallised if its cations' strongest Bragg peak is over half a perfect crystal's. Glassy ones have 0.15 to 0.4 of it, and some lie between.", "The hybrid's gaps of these glasses can miss those of real films by about 2 eV either way. Silica's is 9.9 eV against a measured 8.9 (Afanas'ev and Stesmans, 2000)."], "quench_ps": 13.8, "partly_crystallised": false, "density_g_cm3": 6.247, "optical_permittivity_zz": 3.579, "gap_ev": {"r2scan": 3.997, "hse06": 5.066, "dielectric_dependent_pbe0": 6.11, "dielectric_dependent_pbe0_with_vibrations": 5.878}, "cations": {"Mg": {"anions_around": 4.667, "median_bond_angstrom": 2.02}, "Ta": {"anions_around": 5.375, "median_bond_angstrom": 1.939}}, "largest_force_left_ev_angstrom": 0.039, "structure_from_learned_potential": {"lattice_angstrom": [[11.336, 0.0, 0.0], [0.0, 11.336, 0.0], [0.0, 0.0, 11.336]], "sites_fractional": [["O", 0.5033, 0.3462, 0.684], ["Ta", 0.7517, 0.3247, 0.1727], ["O", 0.2852, 0.1382, 0.1516], ["O", 0.4917, 0.0778, 0.6708], ["Ta", 0.7913, 0.138, 0.4367], ["Ta", 0.9451, 0.9385, 0.2235], ["O", 0.8538, 0.8218, 0.3198], ["O", 0.3082, 0.0409, 0.3566], ["O", 0.7392, 0.6436, 0.8335], ["O", 0.626, 0.8737, 0.1619], ["Ta", 0.3486, 0.8797, 0.9328], ["O", 0.3119, 0.0394, 0.9178], ["Ta", 0.9971, 0.4649, 0.6528], ["O", 0.8321, 0.264, 0.3181], ["O", 0.1538, 0.5477, 0.6225], ["Ta", 0.4253, 0.7018, 0.3864], ["Ta", 0.6718, 0.0367, 0.1298], ["O", 0.1362, 0.2455, 0.3297], ["Ta", 0.7173, 0.5171, 0.9574], ["O", 0.8285, 0.9461, 0.1136], ["O", 0.2775, 0.6409, 0.3059], ["Mg", 0.9907, 0.2112, 0.2483], ["O", 0.2689, 0.9104, 0.0868], ["O", 0.0941, 0.8001, 0.6379], ["O", 0.1444, 0.1956, 0.9501], ["O", 0.9214, 0.053, 0.3365], ["O", 0.735, 0.4853, 0.1284], ["O", 0.4196, 0.7446, 0.0278], ["O", 0.0755, 0.8258, 0.2149], ["O", 0.3621, 0.2885, 0.9723], ["Mg", 0.9169, 0.5913, 0.3895], ["O", 0.2885, 0.2173, 0.745], ["O", 0.6503, 0.6738, 0.0232], ["O", 0.3201, 0.7459, 0.5135], ["O", 0.4988, 0.8915, 0.8678], ["O", 0.7387, 0.9714, 0.4771], ["O", 0.6762, 0.4581, 0.5426], ["O", 0.3183, 0.4491, 0.8174], ["O", 0.6623, 0.4448, 0.792], ["Ta", 0.2099, 0.3239, 0.8615], ["Ta", 0.0087, 0.4909, 0.0712], ["Mg", 0.9928, 0.1783, 0.6959], ["O", 0.933, 0.5999, 0.7157], ["O", 0.07, 0.684, 0.4146], ["O", 0.677, 0.0517, 0.9472], ["Ta", 0.7376, 0.8131, 0.4384], ["O", 0.8015, 0.1683, 0.0948], ["Ta", 0.4364, 0.2239, 0.1018], ["Ta", 0.1754, 0.0569, 0.0359], ["O", 0.0981, 0.04, 0.7083], ["O", 0.9595, 0.4685, 0.4991], ["O", 0.243, 0.8228, 0.8183], ["O", 0.1433, 0.6099, 0.0851], ["O", 0.862, 0.3536, 0.6866], ["O", 0.4702, 0.55, 0.4516], ["Ta", 0.6999, 0.3349, 0.6603], ["Mg", 0.3695, 0.968, 0.2157], ["O", 0.4014, 0.2969, 0.2456], ["O", 0.4944, 0.0587, 0.1186], ["O", 0.7475, 0.6229, 0.3779], ["Mg", 0.5896, 0.7462, 0.8503], ["O", 0.1108, 0.4218, 0.96], ["O", 0.0516, 0.0638, 0.1548], ["O", 0.6966, 0.8506, 0.7446], ["O", 0.3505, 0.2397, 0.4903], ["O", 0.6832, 0.0884, 0.2822], ["Ta", 0.0929, 0.9033, 0.7852], ["O", 0.6772, 0.2234, 0.531], ["O", 0.7732, 0.3497, 0.9639], ["O", 0.0892, 0.335, 0.7332], ["O", 0.6851, 0.2017, 0.7736], ["O", 0.8942, 0.5564, 0.9799], ["O", 0.6019, 0.2613, 0.104], ["Ta", 0.8237, 0.7452, 0.7332], ["O", 0.9051, 0.1557, 0.5471], ["Ta", 0.1667, 0.6913, 0.5477], ["O", 0.6428, 0.3787, 0.3028], ["Ta", 0.4836, 0.4767, 0.8141], ["O", 0.9973, 0.5655, 0.2373], ["O", 0.5385, 0.6182, 0.2569], ["O", 0.9353, 0.841, 0.802], ["O", 0.4896, 0.6281, 0.7711], ["Ta", 0.4113, 0.2114, 0.6419], ["Ta", 0.7788, 0.1858, 0.9161], ["Ta", 0.1315, 0.6727, 0.2353], ["Ta", 0.5431, 0.7341, 0.1348], ["O", 0.5738, 0.7751, 0.4438], ["Mg", 0.6035, 0.0046, 0.7843], ["O", 0.8238, 0.7465, 0.5629], ["O", 0.9406, 0.3542, 0.1409], ["O", 0.0812, 0.9499, 0.9451], ["O", 0.4277, 0.8131, 0.2611], ["Ta", 0.6244, 0.5116, 0.3933], ["O", 0.914, 0.146, 0.8471], ["Ta", 0.2882, 0.1988, 0.3367], ["O", 0.5429, 0.483, 0.9684]]}, "structure_after_r2scan": {"lattice_angstrom": [[11.347, 0.034, -0.184], [0.034, 11.456, 0.047], [-0.184, 0.047, 11.342]], "sites_fractional": [["O", 0.5053, 0.3472, 0.6769], ["Ta", 0.7511, 0.3255, 0.1703], ["O", 0.2814, 0.1346, 0.155], ["O", 0.4922, 0.079, 0.6765], ["Ta", 0.7951, 0.1369, 0.4385], ["Ta", 0.9431, 0.9386, 0.2245], ["O", 0.8527, 0.8259, 0.3209], ["O", 0.3002, 0.0305, 0.3583], ["O", 0.7413, 0.6488, 0.8412], ["O", 0.6235, 0.8734, 0.1472], ["Ta", 0.3473, 0.8827, 0.9322], ["O", 0.3169, 0.0416, 0.9249], ["Ta", 0.9997, 0.4707, 0.6569], ["O", 0.8306, 0.2599, 0.3155], ["O", 0.151, 0.5608, 0.6308], ["Ta", 0.4265, 0.7023, 0.386], ["Ta", 0.6692, 0.0387, 0.1297], ["O", 0.1314, 0.2384, 0.327], ["Ta", 0.7155, 0.5189, 0.9571], ["O", 0.8244, 0.947, 0.1136], ["O", 0.2805, 0.644, 0.2994], ["Mg", 0.985, 0.2042, 0.2433], ["O", 0.2655, 0.9097, 0.0857], ["O", 0.0944, 0.8127, 0.626], ["O", 0.1466, 0.1915, 0.9446], ["O", 0.925, 0.0532, 0.336], ["O", 0.7416, 0.4875, 0.1275], ["O", 0.4102, 0.7435, 0.0276], ["O", 0.0714, 0.825, 0.2146], ["O", 0.3571, 0.2926, 0.9867], ["Mg", 0.9222, 0.5862, 0.3847], ["O", 0.2942, 0.2202, 0.7535], ["O", 0.6396, 0.6663, 0.022], ["O", 0.3234, 0.7434, 0.5115], ["O", 0.4982, 0.8872, 0.8716], ["O", 0.7457, 0.9722, 0.4814], ["O", 0.6796, 0.4604, 0.5385], ["O", 0.324, 0.4465, 0.8171], ["O", 0.6698, 0.45, 0.787], ["Ta", 0.2172, 0.3244, 0.8695], ["Ta", 0.0115, 0.4847, 0.0722], ["Mg", 0.99, 0.1899, 0.7028], ["O", 0.9279, 0.5998, 0.7188], ["O", 0.0733, 0.6813, 0.4116], ["O", 0.6711, 0.0567, 0.946], ["Ta", 0.74, 0.8166, 0.439], ["O", 0.7992, 0.1667, 0.0985], ["Ta", 0.4329, 0.2194, 0.1137], ["Ta", 0.1712, 0.0543, 0.0351], ["O", 0.0928, 0.0489, 0.7071], ["O", 0.9637, 0.4703, 0.502], ["O", 0.2432, 0.8315, 0.8112], ["O", 0.1326, 0.6177, 0.0798], ["O", 0.867, 0.3535, 0.6835], ["O", 0.476, 0.5537, 0.4487], ["Ta", 0.7039, 0.3394, 0.6567], ["Mg", 0.3657, 0.9651, 0.2178], ["O", 0.4017, 0.284, 0.2604], ["O", 0.4907, 0.0566, 0.125], ["O", 0.7534, 0.6242, 0.3759], ["Mg", 0.5889, 0.7448, 0.8468], ["O", 0.123, 0.416, 0.9749], ["O", 0.0482, 0.0599, 0.1494], ["O", 0.6935, 0.8497, 0.7446], ["O", 0.3394, 0.2284, 0.4971], ["O", 0.6849, 0.0784, 0.2842], ["Ta", 0.0913, 0.9091, 0.7754], ["O", 0.6848, 0.2246, 0.5293], ["O", 0.7592, 0.3462, 0.9726], ["O", 0.0927, 0.3436, 0.7403], ["O", 0.6863, 0.2114, 0.7731], ["O", 0.8967, 0.5394, 0.9711], ["O", 0.5991, 0.2543, 0.1139], ["Ta", 0.8223, 0.7458, 0.7355], ["O", 0.9115, 0.1565, 0.5472], ["Ta", 0.1681, 0.698, 0.5473], ["O", 0.6471, 0.3858, 0.2983], ["Ta", 0.4869, 0.4773, 0.8024], ["O", 0.0041, 0.5574, 0.2368], ["O", 0.539, 0.6199, 0.2548], ["O", 0.9369, 0.8426, 0.7959], ["O", 0.4916, 0.6288, 0.7631], ["Ta", 0.4106, 0.2114, 0.647], ["Ta", 0.7759, 0.1873, 0.9179], ["Ta", 0.1304, 0.6734, 0.2317], ["Ta", 0.5383, 0.736, 0.1322], ["O", 0.5778, 0.7757, 0.4423], ["Mg", 0.6007, 0.9976, 0.7882], ["O", 0.8222, 0.7472, 0.5662], ["O", 0.9404, 0.3498, 0.1392], ["O", 0.0824, 0.9512, 0.9369], ["O", 0.4321, 0.8138, 0.2593], ["Ta", 0.6294, 0.517, 0.3871], ["O", 0.9126, 0.1532, 0.8527], ["Ta", 0.2818, 0.1875, 0.3401], ["O", 0.5442, 0.4746, 0.9583]]}, "run_times": ["r²SCAN and HSE06 on the channel's crystal in our DFT code (8 atoms): 227 s on 16 vCPUs (AMD EPYC).", "melt, quench and vibrations of the glass with PET-MAD, 6 runs (96 atoms): 1,979 to 2,067 s each on 4 vCPUs (AMD EPYC).", "r²SCAN relaxation of the glass in our DFT code, 6 runs (96 atoms): 147 to 316 s each on 16 vCPUs (AMD EPYC).", "levels of the glass in our DFT code, once with HSE06 and twice with dielectric-dependent PBE0, 6 runs (96 atoms): 260 to 437 s each on 16 vCPUs (AMD EPYC, Intel Xeon).", "melt and quench of the insulator on the channel with PET-MAD, 10 runs (232 atoms): 490 to 1,484 s each on 16 vCPUs (AMD EPYC, Intel Xeon).", "r²SCAN relaxation of the stack in our DFT code, 10 runs (232 atoms): 252 to 480 s each on 16 vCPUs (AMD EPYC, Intel Xeon)."]}